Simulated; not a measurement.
{"formula": "FeSi", "space_group": "Pm-3m", "property": "Bader charges", "method": {"name": "r²SCAN, with Bader's analysis of the density", "program": "our DFT code", "known_error": "In our tests on over 100 crystals, our DFT code's and VASP's mean charges of an element differed by 0.01 e in the median, and by about 0.3 e at most, in perchlorates, where our DFT code's match a calculation with all the electrons."}, "notes": ["A Bader charge is not an oxidation state: in a salt it's usually smaller, and in an alloy it also counts how the atoms share the space.", "Our own script averages the atoms' charges, and gives any maximum of the density on a bond between two like atoms of a non-metal or metalloid to those atoms.", "Electrons between the atoms, as in an electride, count as an atom's unless the density has a maximum there.", "The remaining notes are on the crystal's structure and ground state.", "r²SCAN puts the magnetic metals Cr, Fe and Co too low in energy beside many of their compounds, so one that has been made can seem unstable, most of all where that element is among its competing phases."], "values": {"mean_charges_e": {"Fe": -0.55, "Si": 0.55}, "mean_basin_volumes_Å3": {"Fe": 10.8, "Si": 9.5}}, "structure": {"cell": {"a": 2.727}, "sites": [["Fe", "1a", 0, 0, 0], ["Si", "1b", 0.5, 0.5, 0.5]], "relaxed_in": "r²SCAN", "starting_structure": "a calculated one from the Materials Cloud three-dimensional crystals database, as copied in the data set Massive Atomic Diversity"}, "ground_state": {"method": "r²SCAN", "program": "our DFT code", "energy_above_hull_meV_per_atom": 6, "magnetic_order": "none"}, "notes_on_the_results": {"notes": ["The remaining notes are on the crystal's structure and ground state.", "The crystal lies 6 meV per atom above another structure of this formula, one from the Materials Project in space group P2_13."]}, "run_times": {"this_property": ["Our DFT code, r²SCAN single point with Bader charges (2 atoms, 9,826 k-points): 12 s on 4 vCPUs (AMD EPYC)."]}}